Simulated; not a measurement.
{"formula": "Ce2Ni21B6", "space_group": "Fm-3m", "property": "orbital make-up of the electronic states", "method": {"name": "r²SCAN, with Löwdin's projections of the states", "program": "our DFT code", "known_error": "In our tests on 61 crystals, our DFT code and VASP agreed within 0.05 eV on a centre and 1 point on a share nine times in ten, but another choice of orbitals often changes a share by 10 to 60% of itself, and typically moves a centre by 0.1 eV, or by 0.3 for an early metal's d and 0.7 for a metal's p."}, "notes": ["Our DFT code projects the states on free atoms' orbitals, made orthogonal by Löwdin's method, and our own script averages over energy, so counts and shares are approximate.", "A shell's centre is the mean energy of the middle 80% of its filled states, over all its element's atoms, and its marks are the means around their 10% and 90% points. Its count includes its share of the bonds, so a formally empty shell has one too.", "Energies are from the Fermi level, and states are counted down to −12 eV, or −17 for Ce 5d and B 2p. A shell may have gaps between its marks, so its centre is a mean and needn't be a level. Weight in a distant band can pull a mark far out, and the centre too.", "Densities of states are of both spins, and are converged to about 5%, except beside narrow peaks and in dips. Those at the Fermi level are averaged over about 0.1 eV, so beside a steep edge they take in its tail.", "The rest of the states lies in shells that aren't named, such as most elements' outer s, or in no orbital, as between the atoms. Most metals' empty p shells aren't projected on, so their neighbours' counts and shares take in part of that weight.", "The d shell of Ce is wide enough to take in part of the neighbours' states, so its weight in the filled states and at the Fermi level can be too high.", "These states are calculated without spin–orbit coupling, which would split Ce 4f.", "The remaining notes are on the crystal's structure and ground state.", "r²SCAN leaves the 4f electron of trivalent Ce at the Fermi level, which can make an insulator a metal. A partly filled 4f shell has several states in r²SCAN, and a calculation can end in one that is up to 0.1 eV per atom above the lowest."], "structure": {"cell": {"a": 10.598}, "sites": [["Ce", "8c", 0.25, 0.25, 0.25], ["Ni", "4a", 0, 0, 0], ["Ni", "32f", 0.3867, 0.3867, 0.3867], ["Ni", "48h", 0, 0.1686, 0.1686], ["B", "24e", 0.2682, 0, 0]], "relaxed_in": "r²SCAN", "starting_structure": "a measured one from the Crystallography Open Database"}, "values": {"filled_shells": {"Ce 5d": {"electrons_per_atom": 3.1, "centre_eV": -3.45, "lower_mark_eV": -6.2, "upper_mark_eV": -1.3}, "Ce 4f": {"electrons_per_atom": 1.1, "centre_eV": -1.89, "lower_mark_eV": -3.3, "upper_mark_eV": -0.4}, "Ni 3d": {"electrons_per_atom": 8.8, "centre_eV": -2.14, "lower_mark_eV": -4.1, "upper_mark_eV": -0.6}, "B 2p": {"electrons_per_atom": 2.8, "centre_eV": -4.73, "lower_mark_eV": -6.4, "upper_mark_eV": -2.2}}, "states_at_the_fermi_level_per_eV_per_atom": 0.75, "mean_states_per_eV_per_atom_in_ranges_from_the_fermi_level": {"−1.5 to 0 eV": 1.6, "−0.3 to 0 eV": 0.73, "0 to 0.3 eV": 0.65, "0 to 1.5 eV": 0.92}, "shares_at_the_fermi_level_percent": {"Ni 3d": 74, "B 2p": 9, "Ce 4f": 5, "Ce 5d": 3, "the rest": 9}, "states_at_the_fermi_level_per_eV_per_atom_of_its_element": {"Ce 5d": 0.36, "Ce 4f": 0.53, "Ni 3d": 0.76, "B 2p": 0.33}}, "ground_state": {"method": "r²SCAN", "program": "our DFT code", "energy_above_hull_meV_per_atom": 13, "magnetic_order": "none"}, "notes_on_the_results": {"notes": ["Within 1.5 eV of the Fermi level the density of states, per eV and atom and averaged over about 0.1 eV, is highest (3.28) at +1.00 eV. It stays above half of that from +0.88 to +1.13 eV. Within 1.5 eV of the Fermi level it is lowest (0.23) at +0.60 eV."]}, "run_times": {"this_property": ["Our DFT code, r²SCAN single point with density of states (29 atoms, 6×6×6 k-mesh, 11×11×11 k-mesh for the density of states): 51 s on 16 vCPUs (AMD EPYC)."]}}